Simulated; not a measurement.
{"material": "amorphous AlN", "defect": "Cl in place of N", "method": "These results are calculated by density functional theory, in the hybrid HSE06 unless a key names another functional. The film is modelled by 6 periodic cells, with no surface, which were chosen from 12 for a low energy and a wide gap. First the learned potential PET-MAD-S 1.6 quenched them from the melt at about 100 K/ps, with springs to keep hot anions from pairing. r²SCAN then aged each by keeping whichever of over 100 local disturbances lowered it, and r²SCAN+rVV10 relaxed it to zero stress. Plain r²SCAN then relaxed its atoms once more. Each site is a random N atom of a cell. The film only relaxes about the defect, and isn't melted or annealed with it, so an impurity that was there during growth may be bonded otherwise. Our plane-wave PAW DFT code relaxed each charge at fixed volume and spin, first in r²SCAN (500 eV) from distorted starts and from the neighbouring charges' structures, and then in HSE06 (450 eV) from the best of those, at the k-point (¼, ¼, ¼), with Γ too for the band edges. Spin–orbit coupling and zero-point motion are left out. Charged cells have Kumagai and Oba's correction, and vertical levels that of Gake et al., both in our own code, with the film's dielectric constants from perturbation theory in r²SCAN, at Γ in one to three of its cells. A carrier that is trapped away from the defect gets a point charge of its own, even in a neutral cell. Where such a neutral has one pair and no spin, the defect's point charge is shifted by the dipole of the ions' moves. With a distant carrier the correction is rough, and can be off by more than the error stated below.", "known_error": "In our tests, mostly on vacancies, H and main-group guests in oxides and nitrides, a site's thermodynamic level in HSE06 moved by 0.05 eV in VASP at the same structures (root mean square), by 0.2 in a cell four times as large, and by 0.2 with 60% more starts, which moved a mean of six sites by 0.1. Most hardly moved, and a few by 1 eV or more. Those starts moved HSE06's vertical levels by 0.4 eV, and formation energies in both HSE06 and r²SCAN by 0.2, apart from two sites in Si₃N₄. Where we compared them, HSE06's gaps of such cells lay from about 1.5 eV under measured ones (SiO₂ and AlN) to about 1 over (Nb₂O₅), so whether a level near an edge is in a real film's gap isn't settled.", "check_against_measurements": "We found no measured level of an identified defect in an amorphous nitride. In HSE06, eleven vertical levels in amorphous oxides were 0.9 eV from measured absorption, photoemission and detrapping energies (root mean square), which misses our bar of 0.6, though an absorption also has the attraction that these leave out. The error in a change was 1.2 eV, against 2.1 for predicting none. HSE06's thermodynamic levels in two silicate glasses failed against redox potentials in melts: under 80% of pairs were in order, and changes were worse than predicting none. A melt compensates each charge and these cells don't, and the errors follow the defect's charge, by about 1 eV for each unit.", "definitions": "A level is the Fermi level at which two relaxed charges are equal in energy, whatever barrier lies between them. A vertical level keeps the atoms of its first charge, and has no attraction between electron and hole. Each method's edges are its own highest filled and lowest empty levels of the same cell with nothing added. They can be tail states, and they and the film's own traps can lie on the miscoordinated atoms that a fast quench leaves. U is the level at which a charge gains an electron less that at which it loses one. It is given only at sites where every carrier is on or beside the defect, so its mean needn't be the difference of the mean levels. A carrier counts as spread if under about half of it lies in a sphere of 15 atoms' volume. So small a cell can't hold a shallow, hydrogen-like state. A state with no unpaired electron is spin-restricted. Each method has its own state of each charge, which is the lowest that it found before any correction, except that one with a spread carrier has to be 0.7 eV lower to count, and one with a carrier trapped elsewhere 0.5 eV. Charges that weren't tried can be lower, as the film itself can trap further carriers. A bond is any contact within 0.45 Å of the covalent radii's sum that no third atom bridges at over 80°. But two cations, or two anions, that have two N or O neighbours in common count as bonded only if they share a filled orbital near the gap. Formation energies have the Fermi level at the method's own valence edge, and exchange atoms with Cl₂ molecules and N₂ molecules. They leave out what the glass itself gained, where undoing the defect shows a gain. An atom's spin or share is that in its Voronoi cell. Where a state lists contacts between the film's cations, two that have an N or O neighbour in common appear only if they share a filled orbital near the gap. A real bond can be missing from that list.", "charges_tried": ["+2", "+1", "0", "−1"], "site": "2 of 6", "place_angstrom": [2.29, 8.91, 6.43], "bonds_of_the_N_that_was_there_in_r2scan": "Al at 1.88, Al at 1.91, Al at 1.95, Al at 1.96 Å", "the_host_cells_atoms_by_number_of_bonds_in_r2scan": {"Al": {"4": 53, "5": 1}, "N": {"3": 3, "4": 47, "5": 4}}, "structure_before_relaxing_made_from_the_r2scan_host": {"lattice_angstrom": [[10.742, 0.172, 0.075], [0.171, 10.471, 0.019], [0.075, 0.019, 10.5]], "positions_angstrom": {"Al1": [9.69, 9.72, 7.01], "Al2": [7.96, 9.55, 8.85], "Al3": [1.44, 8.72, 1.85], "Al4": [10.16, 3.33, 4.6], "Al5": [1.28, 1.57, 2.38], "Al6": [2.78, 4.2, 3.59], "Al7": [6.83, 9.28, 5.99], "Al8": [10.4, 0.65, 5.07], "Al9": [3.72, 4.51, 6.25], "Al10": [6.94, 7.58, 0.32], "Al11": [4.84, 2.05, 5.24], "Al12": [8.0, 5.12, 9.97], "Al13": [9.15, 7.67, 5.15], "Al14": [3.3, 7.26, 6.69], "Al15": [6.4, 3.87, 7.47], "Al16": [8.23, 5.8, 2.76], "Al17": [6.17, 9.57, 2.76], "Al18": [10.28, 2.61, 10.4], "Al19": [5.05, 0.64, 0.09], "Al20": [1.23, 2.84, 7.43], "Al21": [0.98, 8.17, 5.29], "Al22": [10.29, 7.04, 7.98], "Al23": [7.89, 0.33, 0.85], "Al24": [9.66, 4.16, 7.92], "Al25": [7.35, 6.65, 7.87], "Al26": [6.03, 6.6, 5.17], "Al27": [0.75, 3.98, 2.06], "Al28": [9.0, 8.18, 1.91], "Al29": [2.38, 1.64, 5.2], "Al30": [8.74, 3.0, 1.98], "Al31": [2.7, 0.1, 10.37], "Al32": [10.61, 9.78, 9.91], "Al33": [7.98, 2.14, 9.49], "Al34": [5.94, 2.25, 2.35], "Al35": [1.61, 10.34, 7.5], "Al36": [5.25, 5.43, 2.08], "Al37": [3.67, 3.27, 0.72], "Al38": [10.5, 6.81, 0.25], "Al39": [5.08, 8.67, 8.66], "Al40": [6.81, 4.18, 4.36], "Al41": [0.39, 6.34, 3.15], "Al42": [6.09, 0.75, 7.74], "Al43": [3.8, 10.45, 2.84], "Al44": [4.26, 8.19, 0.99], "Al45": [1.86, 4.78, 9.13], "Al46": [0.87, 5.23, 5.67], "Al47": [8.82, 1.64, 6.78], "Al48": [7.56, 1.15, 4.05], "Al49": [3.49, 7.35, 3.75], "Al50": [4.03, 9.53, 5.79], "Al51": [2.53, 5.95, 1.22], "Al52": [3.65, 2.29, 8.17], "Al53": [4.74, 5.85, 9.6], "Al54": [2.29, 7.85, 9.4], "N55": [0.79, 4.61, 3.87], "N56": [3.53, 5.72, 2.81], "N57": [0.39, 3.41, 9.02], "N58": [9.34, 7.14, 3.39], "N59": [7.48, 7.48, 6.11], "N60": [5.32, 9.75, 7.14], "N61": [4.55, 7.74, 5.32], "N62": [1.57, 7.81, 3.53], "N63": [0.93, 6.51, 9.1], "N64": [2.83, 3.93, 7.79], "N65": [2.39, 3.09, 2.1], "N66": [3.68, 1.76, 9.99], "N67": [10.7, 3.88, 6.39], "N68": [8.13, 2.98, 7.82], "N69": [7.93, 10.48, 7.16], "N70": [1.64, 9.71, 9.27], "N71": [3.88, 7.24, 8.48], "N72": [10.51, 8.65, 0.97], "N73": [5.34, 3.69, 1.46], "N74": [2.52, 7.71, 0.72], "N75": [2.37, 1.4, 7.1], "N76": [3.26, 4.91, 10.36], "N77": [5.11, 0.66, 1.93], "N78": [10.51, 0.79, 7.04], "N79": [9.68, 8.77, 8.57], "N80": [5.3, 2.29, 7.2], "N81": [6.5, 5.85, 3.45], "N82": [7.02, 9.94, 4.32], "N83": [5.84, 4.86, 5.97], "N84": [10.11, 9.33, 5.25], "N85": [6.37, 5.2, 8.84], "N86": [0.86, 1.57, 4.19], "N87": [4.47, 8.69, 2.73], "N88": [8.46, 3.47, 0.13], "N89": [6.22, 2.47, 4.19], "N90": [2.58, 5.88, 5.79], "N91": [8.96, 5.8, 8.41], "N92": [6.87, 8.1, 9.02], "N93": [9.37, 0.86, 10.11], "N94": [3.4, 3.2, 4.99], "N95": [10.62, 6.93, 6.13], "N96": [10.56, 2.64, 1.69], "N97": [3.75, 0.51, 4.64], "N98": [8.46, 6.46, 0.81], "N99": [8.97, 1.82, 4.99], "N100": [5.36, 6.72, 0.66], "N101": [0.66, 5.66, 1.41], "N102": [6.74, 0.72, 9.64], "N103": [7.73, 1.5, 2.19], "N104": [7.48, 9.09, 1.38], "N105": [2.2, 10.48, 1.74], "N106": [8.65, 4.13, 3.47], "N107": [4.48, 9.54, 10.19], "Cl108": [2.29, 8.91, 6.43]}}, "gap_in_hse06_ev": 3.49, "gap_in_r2scan_ev": 2.74, "levels": [{"charges": "+2/+1", "above_valence_edge_in_hse06_ev": 2.81, "below_conduction_edge_in_hse06_ev": 0.68, "above_valence_edge_in_r2scan_ev": 2.14, "notes_on_hse06": ["Here a carrier lies mainly on the film's atoms beyond the defect's first neighbours at charge +1, in a trap that the film has anyway or that the defect made."]}, {"charges": "+1/0", "above_valence_edge_in_hse06_ev": 2.43, "below_conduction_edge_in_hse06_ev": 1.06, "above_valence_edge_in_r2scan_ev": 2.01, "notes_on_hse06": ["Here a carrier lies mainly on the film's atoms beyond the defect's first neighbours at charge +1 and 0, in a trap that the film has anyway or that the defect made."]}, {"charges": "0/−1", "above_valence_edge_in_hse06_ev": null, "below_conduction_edge_in_hse06_ev": null, "notes_on_hse06": ["Here there is no value, as our model of point charges can't reliably place the carriers of charge −1."]}, {"charges": "+2/0", "above_valence_edge_in_hse06_ev": 2.62, "below_conduction_edge_in_hse06_ev": 0.87, "above_valence_edge_in_r2scan_ev": 2.07, "notes_on_hse06": ["Here a carrier lies mainly on the film's atoms beyond the defect's first neighbours at charge 0, in a trap that the film has anyway or that the defect made."]}], "states_in_hse06": [{"charge": "+2", "unpaired_electrons": 0, "lowest_of_the_charges_tried_at_fermi_levels": "unknown, as one charge has no reliable energy", "formation_energy_in_hse06_ev": -1.69, "formation_energy_in_r2scan_ev": -0.39, "correction_included_in_hse06_ev": 0.88, "bonds_of_the_added_Cl": "Al at 2.20, Al at 2.33, Al at 2.37 Å", "unpaired_electrons_tried_in_either_method": [0], "starts": {"HSE06": 2, "r²SCAN": 9}, "largest_force_ev_per_angstrom": 0.007, "relaxed_positions_of_atoms_that_moved_over_0.15_angstrom": {"Al7": [7.05, 9.25, 6.15], "Al14": [3.59, 7.12, 6.67], "Al20": [1.29, 3.02, 7.4], "Al21": [0.76, 8.08, 5.09], "Al35": [1.42, 10.74, 7.8], "Al50": [4.83, 9.58, 5.26], "N82": [6.69, 9.95, 4.48]}}, {"charge": "+1", "unpaired_electrons": 1, "carriers": "some trapped elsewhere in the film", "lowest_of_the_charges_tried_at_fermi_levels": "unknown, as one charge has no reliable energy", "formation_energy_in_hse06_ev": 1.12, "formation_energy_in_r2scan_ev": 1.75, "correction_included_in_hse06_ev": 0.48, "bonds_of_the_added_Cl": "Al at 2.18, Al at 2.26 Å", "atoms_with_most_spin": [{"atom": "Al40", "spin": 0.42, "from_the_added_atom_angstrom": 7.3, "bonds": "N at 1.83, N at 1.91, N at 1.94 Å"}, {"atom": "Al15", "spin": 0.15, "from_the_added_atom_angstrom": 6.5, "bonds": "N at 1.93, N at 1.95, N at 1.98, N at 2.11 Å"}], "other_minima": [{"uncorrected_energy_over_this_in_hse06_ev": 0.1, "unpaired_electrons": 1}], "unpaired_electrons_tried_in_either_method": [1], "starts": {"HSE06": 4, "r²SCAN": 17}, "largest_force_ev_per_angstrom": 0.02, "relaxed_positions_of_atoms_that_moved_over_0.15_angstrom": {"Al7": [7.03, 9.24, 6.16], "Al9": [3.55, 4.5, 6.23], "Al14": [3.92, 6.82, 6.69], "Al15": [6.32, 4.03, 7.4], "Al21": [0.82, 8.02, 5.15], "Al35": [1.45, 10.68, 7.74], "Al40": [7.2, 4.06, 4.39], "Al50": [4.79, 9.59, 5.3], "N81": [6.58, 5.69, 3.54], "N82": [6.69, 9.96, 4.48], "N83": [5.25, 5.29, 6.39], "N106": [8.81, 4.09, 3.36]}}, {"charge": "0", "unpaired_electrons": 0, "carriers": "some trapped elsewhere in the film", "lowest_of_the_charges_tried_at_fermi_levels": "unknown, as one charge has no reliable energy", "formation_energy_in_hse06_ev": 3.55, "formation_energy_in_r2scan_ev": 3.76, "correction_included_in_hse06_ev": 0.15, "bonds_of_the_added_Cl": "Al at 2.19, Al at 2.25 Å", "shortest_new_or_shortened_unbridged_contacts_between_the_films_cations": ["Al15–Al40 at 2.76 Å"], "trapped_pairs": [{"what": "a pair of electrons", "mainly_on": [{"atom": "Al40", "share": 0.31, "from_the_added_atom_angstrom": 7.3, "bonds": "N at 1.88, N at 1.97, N at 2.03, Al at 2.77 Å"}, {"atom": "Al15", "share": 0.19, "from_the_added_atom_angstrom": 6.5, "bonds": "N at 1.97, N at 2.01, N at 2.04, N at 2.24, Al at 2.77 Å"}]}], "other_minima": [{"uncorrected_energy_over_this_in_hse06_ev": 0.5, "unpaired_electrons": 2}], "unpaired_electrons_tried_in_either_method": [0, 2], "starts": {"HSE06": 4, "r²SCAN": 29}, "largest_force_ev_per_angstrom": 0.018, "relaxed_positions_of_atoms_that_moved_over_0.15_angstrom": {"Al7": [7.03, 9.25, 6.16], "Al9": [3.5, 4.56, 6.24], "Al14": [3.89, 6.86, 6.68], "Al15": [6.4, 4.11, 7.2], "Al21": [0.86, 7.94, 5.19], "Al35": [1.46, 10.68, 7.75], "Al40": [7.23, 4.07, 4.57], "Al50": [4.79, 9.62, 5.3], "N81": [6.56, 5.69, 3.55], "N82": [6.69, 9.97, 4.48], "N83": [5.13, 5.39, 6.42], "N90": [2.47, 6.06, 5.76], "N106": [8.81, 4.08, 3.39]}}, {"charge": "−1", "unpaired_electrons": 1, "carriers": "some trapped elsewhere in the film", "lowest_of_the_charges_tried_at_fermi_levels": "unknown, as one charge has no reliable energy", "bonds_of_the_added_Cl": "Al at 2.19, Al at 2.26 Å", "shortest_new_or_shortened_unbridged_contacts_between_the_films_cations": ["Al2–Al23 at 2.61 Å", "Al15–Al40 at 2.77 Å"], "atoms_with_most_spin": [{"atom": "Al2", "spin": 0.29, "from_the_added_atom_angstrom": 5.5, "bonds": "N at 1.85, N at 1.95, N at 1.97, N at 2.22, Al at 2.61 Å"}, {"atom": "Al23", "spin": 0.17, "from_the_added_atom_angstrom": 7.0, "bonds": "N at 1.86, N at 1.94, N at 2.01, N at 2.18, Al at 2.61 Å"}], "trapped_pairs": [{"what": "a pair of electrons", "mainly_on": [{"atom": "Al40", "share": 0.32, "from_the_added_atom_angstrom": 7.3, "bonds": "N at 1.88, N at 1.96, N at 2.03, Al at 2.77 Å"}, {"atom": "Al15", "share": 0.19, "from_the_added_atom_angstrom": 6.5, "bonds": "N at 1.99, N at 2.00, N at 2.04, N at 2.20, Al at 2.77 Å"}]}], "other_minima": [{"uncorrected_energy_over_this_in_hse06_ev": 0.21, "unpaired_electrons": 1}], "unpaired_electrons_tried_in_either_method": [1], "starts": {"HSE06": 2, "r²SCAN": 32}, "largest_force_ev_per_angstrom": 0.028, "relaxed_positions_of_atoms_that_moved_over_0.15_angstrom": {"Al7": [7.02, 9.25, 6.19], "Al9": [3.52, 4.54, 6.24], "Al14": [3.89, 6.85, 6.68], "Al15": [6.41, 4.07, 7.21], "Al21": [0.83, 7.97, 5.18], "Al23": [7.91, 0.18, 0.79], "Al35": [1.43, 10.68, 7.77], "Al40": [7.23, 4.05, 4.56], "Al50": [4.79, 9.62, 5.33], "N81": [6.56, 5.68, 3.55], "N82": [6.66, 9.98, 4.52], "N83": [5.15, 5.38, 6.42], "N90": [2.48, 6.03, 5.77], "N104": [7.41, 9.01, 1.58], "N106": [8.8, 4.05, 3.38]}}]}